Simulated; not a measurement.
{"formula": "C11H15N3O5", "space_group": "P2_1", "property": "Bader charges", "method": {"name": "r²SCAN+rVV10, with Bader's analysis of the density", "program": "our DFT code", "known_error": "In our tests on over 100 crystals, our DFT code's and VASP's mean charges of an element differed by 0.01 e in the median, and by about 0.3 e at most, in perchlorates, where our DFT code's match a calculation with all the electrons."}, "notes": ["Sites are numbered by element in the order of the structure's list, and are given only where an element's atoms differ by 0.05 e or more.", "A Bader charge is not an oxidation state: in a salt it's usually smaller, and in an alloy it also counts how the atoms share the space.", "Our own script averages the atoms' charges, and gives any maximum of the density on a bond between two like atoms of a non-metal or metalloid to those atoms.", "The remaining notes are on the crystal's structure and ground state.", "In a crystal of molecules, the gap in r²SCAN+rVV10 was typically 35 to 45% narrower than by G₀W₀ in our tests."], "caution": "The crystal's structure or ground state is in some doubt; see the notes after the results.", "values": {"mean_charges_e": {"C": 0.53, "H": 0.1, "O": -1.15, "N": -0.52}, "charges_of_unlike_sites_e": {"C1": 0.53, "C2": 0.45, "C3": 0.58, "C4": 0.34, "C5": 0.5, "C6": 0.5, "C7": 1.67, "C8": 0.95, "C9": -0.04, "C10": 0.4, "C11": -0.01, "H1": 0.11, "H2": 0.03, "H3": 0.1, "H4": 0.06, "H5": 0.63, "H6": 0.08, "H7": 0.03, "H8": 0.08, "H9": 0.03, "H10": 0.03, "H11": 0.04, "H12": 0.05, "H13": 0.04, "H14": 0.07, "H15": 0.09, "O1": -1.08, "O2": -1.24, "O3": -1.18, "O4": -1.11, "O5": -1.14, "N1": -0.88, "N2": -0.09, "N3": -0.6}, "mean_basin_volumes_Å3": {"C": 7.6, "H": 6.1, "O": 14.8, "N": 13.0}}, "structure": {"cell": {"a": 7.991, "b": 7.254, "c": 10.659, "beta": 94.98}, "sites": [["C", "2a", 0.0472, 0, 0.3572], ["C", "2a", 0.024, 0.4633, 0.7745], ["C", "2a", 0.0972, 0.6512, 0.3557], ["C", "2a", 0.1121, 0.6568, 0.2142], ["C", "2a", 0.1471, 0.8347, 0.4156], ["C", "2a", 0.1383, 0.5557, 0.8571], ["C", "2a", 0.2078, 0.7394, 0.8401], ["C", "2a", 0.3326, 0.0706, 0.4077], ["C", "2a", 0.3704, 0.1218, 0.5453], ["C", "2a", 0.3986, 0.9654, 0.9226], ["C", "2a", 0.4627, 0.1401, 0.325], ["H", "2a", 0.067, 0.5299, 0.1691], ["H", "2a", 0.0354, 0.1274, 0.6291], ["H", "2a", 0.0554, 0.5385, 0.5869], ["H", "2a", 0.1348, 0.828, 0.5172], ["H", "2a", 0.1613, 0.392, 0.3833], ["H", "2a", 0.242, 0.6805, 0.1943], ["H", "2a", 0.2858, 0.0509, 0.6042], ["H", "2a", 0.3097, 0.0689, 0.95], ["H", "2a", 0.4289, 0.1003, 0.2273], ["H", "2a", 0.3579, 0.2703, 0.5568], ["H", "2a", 0.4706, 0.2898, 0.3317], ["H", "2a", 0.4296, 0.9916, 0.8267], ["H", "2a", 0.4147, 0.5833, 0.6425], ["H", "2a", 0.4996, 0.0846, 0.5759], ["H", "2a", 0.512, 0.964, 0.9865], ["O", "2a", 0.1688, 0.145, 0.3617], ["O", "2a", 0.1623, 0.8388, 0.7513], ["O", "2a", 0.2008, 0.513, 0.4135], ["O", "2a", 0.3143, 0.8781, 0.3913], ["O", "2a", 0.3253, 0.7843, 0.9314], ["N", "2a", -0.0066, 0.3069, 0.836], ["N", "2a", 0.0832, 0.2995, 0.9493], ["N", "2a", 0.171, 0.4503, 0.9616]], "relaxed_in": "r²SCAN+rVV10", "starting_structure": "a measured one from the Crystallography Open Database"}, "ground_state": {"method": "r²SCAN+rVV10", "program": "our DFT code", "energy_above_hull_meV_per_atom": 264, "magnetic_order": "none"}, "notes_on_the_results": {"notes": ["The basins leave out 6% of the cell, where the density is under 0.001 electrons per bohr³.", "The remaining notes are on the crystal's structure and ground state.", "The crystal's relaxation moved far from the starting structure.", "Its volume ends 5% smaller than in the measured structure from which it began. The calculation leaves out thermal and zero-point expansion."]}, "run_times": {"this_property": ["Our DFT code, r²SCAN+rVV10 single point with Bader charges (68 atoms, 75 k-points): 48 s on 16 vCPUs (Intel Xeon)."]}}